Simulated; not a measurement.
{"property": "migration barrier of a dopant or an impurity", "host": "BN", "host_structure": "hexagonal", "guest": "Cr", "defect": "interstitial Cr", "charge": 0, "unpaired_electrons": 0, "choice_of_charge": "A rough first look in r²SCAN tried the charges +3, +2, +1 and 0. This one was taken as the lowest of those over part of the gap. It needn't be the stable one at a given Fermi level.", "definition": "The highest point of the lowest path that was found on which the guest can travel without end in at least one direction, counted from the defect's lowest form (a form is a relaxed local minimum), at a fixed charge and spin. As for diffusion in equilibrium, the path needn't pass through that form, though a guest that starts there has to get out of it first. The guest may take a host atom's site while that atom stays beside it (within 3.3 Å for the lowest form, unless the path has a lower one, and about 4.7 Å on the way, or 0.3 Å more in the larger cell). It leaves out the energy to form the defect, and any trapping at others.", "method": "Plane-wave PAW DFT in our DFT code, on the host's measured lattice (Wyckoff, Crystal Structures, volume 1, 1963), with the supercell fixed and all atoms free, but for one far atom in each layer, whose two coordinates along the layer were fixed to keep the layers in register. Forms were relaxed from many starts and joined by climbing-image elastic bands, in r²SCAN at 420 eV, in 128 sites with one mean-value k-point. The search then went on from its low forms and hops in 432 sites with the Γ point. In all it took 229 relaxations and 228 bands in r²SCAN. r²SCAN's barrier is from single points on the deciding structures, at 520 eV with one mean-value k-point. HSE06's adds to each of those the change from r²SCAN to HSE06 in the 128-site cell, where both relaxed the forms and the bands. HSE06 had no search of its own. The barrier has no spin polarisation. Single points at 420 eV, with the searches' k-points, then tested the lowest form and the highest saddle against r²SCAN's triplet and, if that lay under 2.5 eV above, against a start with opposite spins. Warnings about magnetism can come from those. There is no zero-point, thermal, spin–orbit or added dispersion term.", "known_errors": "Against measured barriers of interstitials, r²SCAN missed 13 in covalent semiconductors, mostly silicon, by 0.11 eV on average (at worst 0.75 too low); 5 of H, Li and He in TiO₂, SnO₂ and In₂O₃ by 0.42 eV on average (at worst 1.15 too low); and 10 loosely measured ones, most in nitrides, by 0.43 eV on average (at worst 1.15 too low). HSE06 did about as well. None was of a halogen or in HfO₂, ZrO₂ or Al₂O₃, and a measured barrier can include trapping or be along a harder direction. The search can miss a lower form or path. A second one, with other random starts and twice the effort, moved 3 of 97 barriers by over 0.1 eV. VASP, on the same structures, came within 0.02 eV of 18 r²SCAN barriers of closed-shell defects in hosts with a gap, on average, and 0.11 at worst.", "doubts": ["Some of these results are doubtful; see the notes after them."], "migration_barrier_eV": {"r2SCAN": 2.17, "HSE06": 2.22}, "r2SCAN_barrier_is_for_travel": "within the (0 0 1) plane", "directions": {"about": "These are r²SCAN's as relaxed, and those by extent count from form A. Directions and planes are in the conventional cell, and stand for their equivalents, which together may span more dimensions than one path does. All but the lowest had a lighter search, and so are upper bounds.", "r2SCAN_barriers_by_extent_of_travel_eV": {"within the (0 0 1) plane": 2.17}}, "path": {"about": "Structures and energies here are r²SCAN's as relaxed, before the final single points, and energies count from form A. A letter stands for all of a form's copies by symmetry, and a hop may be taken either way. Up to five of the lowest forms are listed, with those on the path. Other atoms than those named may lie well off their sites.", "forms": {"A": {"r2SCAN_energy_eV": 0.0, "is": "Cr between the sites. Nearest to the guest are 6 N at 2.22 Å and at least 6 B at 2.22 Å."}, "B": {"r2SCAN_energy_eV": 1.8, "is": "Cr between the sites. Nearest to the guest are 1 N at 1.99 Å, 1 B at 1.99 Å, 3 N at 2.24 Å and 3 B at 2.33 Å."}, "C": {"r2SCAN_energy_eV": 2.17, "is": "Cr between the sites. Nearest to the guest are 2 B at 2.07 to 2.08 Å, 2 N at 2.15 Å and 4 N at 2.55 to 2.56 Å."}, "D": {"r2SCAN_energy_eV": 6.51, "is": "Cr 0.7 Å from a site of B, with a displaced B atom 1.8 Å from it. Nearest to the guest are 3 N at 1.73 to 1.76 Å and 1 B at 1.82 Å."}}, "hops": [{"hop": 1, "between": ["B", "B"], "largest_moves": "Cr by 1.5 Å", "r2SCAN_energies_along_it_eV": [1.8, 2.01, 2.17, 1.88, 1.8], "is_the_highest": true, "its_moments_or_occupations_change_on_the_way": true}], "a_sequence_of_hops_that_repeats": [1], "at_the_highest_saddle": "Nearest to the guest are 2 B at 2.04 to 2.13 Å, 2 N at 2.13 to 2.16 Å and 2 N at 2.48 Å.", "r2SCAN_top_of_the_lowest_path_found_that_passes_through_A_as_relaxed_eV": 2.47}, "other_spins_with_energies_over_this_lowest_form": [{"unpaired_electrons": 4, "lowest_form_eV": {"r2SCAN": 0.29, "HSE06": 0.17}, "top_of_its_path_eV": {"r2SCAN": 0.35, "HSE06": 0.19}}, {"unpaired_electrons": 2, "lowest_form_eV": {"r2SCAN_in_the_smaller_cell": 0.42}, "top_of_its_path_eV": {"r2SCAN_in_the_smaller_cell": 1.31}}], "r2SCAN_as_relaxed_by_sites_in_the_supercell_eV": {"128": 2.18, "432": 2.17, "128, for the larger cell's form and saddle": 2.18}, "structures": {"about": "The cells are the host's measured ones. The atoms are those within 4.5 Å of the guest, in Å from it, as r²SCAN relaxed them. The saddle needn't lie beside the lowest form.", "space_group": "P6_3/mmc (194)", "conventional_cell_ang": [[2.504, 0.0, 0.0], [-1.252, 2.169, 0.0], [0.0, 0.0, 6.661]], "supercell_ang": [[15.024, 0.0, 0.0], [-7.512, 13.011, 0.0], [0.0, 0.0, 19.983]], "lowest_form": ["Cr 0.00 0.00 0.00", "N 1.25 -0.72 1.68", "N 1.25 0.72 -1.68", "N 0.00 -1.44 -1.68", "N 0.00 1.44 1.68", "N -1.25 0.72 -1.68", "N -1.25 -0.72 1.68", "B 1.27 -0.74 -1.66", "B 1.27 0.74 1.66", "B 0.00 1.47 -1.66", "B 0.00 -1.47 1.66", "B -1.27 -0.74 -1.66", "B -1.27 0.74 1.66", "B 0.00 2.90 1.65", "B 2.51 -1.45 1.64", "B 2.51 1.45 -1.65", "B -2.51 -1.45 1.65", "B 0.00 -2.90 -1.65", "B -2.51 1.45 -1.65", "N 2.53 1.46 1.69", "N 2.52 -1.46 -1.69", "N -2.52 1.46 1.69", "N 0.00 -2.92 1.69", "N 0.00 2.91 -1.69", "N -2.52 -1.46 -1.69", "N -1.25 3.61 1.65", "N -3.76 -0.72 1.65", "N 1.25 3.61 1.65", "N -2.50 -2.89 1.65", "N 2.50 -2.89 1.65", "N 2.50 2.89 -1.65", "N 3.76 -0.72 1.65", "N 3.76 0.72 -1.65", "N -2.50 2.89 -1.65", "N -3.76 0.72 -1.65", "N 1.25 -3.61 -1.65", "N -1.25 -3.61 -1.65", "B -2.51 2.90 1.67", "B -3.76 0.73 1.67", "B 2.51 2.90 1.67", "B -1.25 -3.62 1.67", "B 3.76 0.73 1.67", "B 1.25 -3.62 1.67", "B 3.76 -0.73 -1.67", "B 1.25 3.62 -1.67", "B -1.25 3.62 -1.67", "B 2.51 -2.90 -1.67", "B -3.76 -0.73 -1.67", "B -2.51 -2.90 -1.67"], "highest_saddle": ["Cr 0.00 0.00 0.00", "B -0.51 0.29 -1.95", "B 0.72 -0.42 1.96", "N -0.54 0.31 2.04", "N 0.75 -0.43 -1.98", "N -1.74 -0.44 -1.71", "N -0.49 1.73 -1.71", "B -0.53 1.75 1.80", "B -1.79 -0.41 1.80", "N 1.96 0.32 1.76", "N 0.70 -1.85 1.76", "B 0.75 -1.88 -1.79", "B 2.01 0.29 -1.79", "B -1.75 -1.89 -1.70", "B 0.76 2.46 -1.70", "N 0.72 2.49 1.83", "N -1.80 -1.87 1.83", "B 1.96 1.77 1.77", "B -0.55 -2.59 1.78", "N -0.50 -2.61 -1.77", "N 2.01 1.74 -1.77", "B -3.00 0.29 -1.62", "B -1.75 2.46 -1.62", "N -1.79 2.48 1.75", "N -3.05 0.31 1.75", "B 3.21 -0.41 1.68", "B 1.96 -2.58 1.68", "N 2.00 -2.60 -1.72", "N 3.26 -0.43 -1.72", "N -3.00 1.73 -1.61", "B -3.04 1.76 1.75", "N 3.21 -1.85 1.67", "B 3.26 -1.88 -1.70", "N -3.01 -2.60 -1.63", "N 0.75 3.90 -1.63", "B 0.72 3.93 1.77", "B -3.04 -2.58 1.77", "N 3.22 2.48 1.71", "N -0.54 -4.03 1.72", "B -0.50 -4.05 -1.70", "B 3.26 2.46 -1.70"]}, "notes_on_the_results": {"doubts": ["At the highest saddle the closed shell isn't the lowest electronic state. With opposite spins free to part, and no net moment, a single point is lower in r²SCAN by 0.61 eV; in HSE06, on r²SCAN's structure in the smaller cell, by 0.49 eV; in HSE06, at its own highest saddle in the smaller cell, by 0.50 eV. In r²SCAN a state with two unpaired electrons is 0.69 eV lower than the closed shell. The barrier as calculated is the closed shell's, and so may be too high.", "If the spin changes on the way, to 4 unpaired electrons, the barrier in r²SCAN could be as low as 0.35 eV. The crossing between the spins wasn't calculated.", "If the spin changes on the way, to 4 unpaired electrons, the barrier in HSE06 could be as low as 0.19 eV. The crossing between the spins wasn't calculated.", "If the spin changes on the way, to 2 unpaired electrons, the barrier in r²SCAN in the smaller cell could be as low as 1.31 eV. The crossing between the spins wasn't calculated."]}, "warnings_in_any_run_including_those_set_aside": {"cutoff_below_recommended": "The cutoff of 420 eV is below the recommended 500 eV.", "changed_orbitals": "An atom's p, d or f electrons moved to other orbitals or atoms between two SCF runs.", "neb_electronic_states": "The barrier may be based on energies from two different electronic states.", "neb_end_point": "The first end point has a residual force of 0.0713 eV/Å, so the barrier from this end point is underestimated.", "changed_spin": "The magnetic moment of an atom or the cell changed by 0.4 Bohr magnetons between two SCF runs.", "barrier_in_doubt": "The path is highest at an end point, so it has no barrier, to the accuracy of force_tolerance.", "band_order_not_read": "Two electronic states cross at the path's highest point.", "lost_moment": "An atom or the cell lost its initial magnetic moment."}, "run_times": ["a first look at one charge, with several r²SCAN relaxations side by side, in our DFT code (129 atoms): 422 s on 16 vCPUs (AMD EPYC).", "a stretch of the search, which is many r²SCAN relaxations and elastic bands, in our DFT code, 15 runs (129 to 433 atoms): 1,153 to 7,744 s each on 16 vCPUs (AMD EPYC).", "r²SCAN single point, in our DFT code, 12 runs (129 atoms): 8 to 40 s each on 16 vCPUs (AMD EPYC).", "r²SCAN single point, at the higher cutoff and on the finer mesh, in our DFT code, 7 runs (433 atoms): 89 to 252 s each on 16 vCPUs (AMD EPYC).", "relaxations in r²SCAN and then in HSE06, in our DFT code, 3 runs (129 atoms): 64 to 402 s each on 16 vCPUs (AMD EPYC).", "elastic bands in r²SCAN and then in HSE06, with their ends' relaxations, in our DFT code, 4 runs (129 atoms): 649 to 1,486 s each on 16 vCPUs (AMD EPYC).", "HSE06 single point, in our DFT code, 2 runs (129 atoms): 78 to 125 s each on 16 vCPUs (AMD EPYC).", "r²SCAN single points that test a closed shell against spin-polarised states, in our DFT code (433 atoms): 501 s on 16 vCPUs (AMD EPYC).", "r²SCAN and HSE06 single points that test a closed shell against spin-polarised states, in our DFT code, 2 runs (129 atoms): 414 to 424 s each on 16 vCPUs (AMD EPYC).", "a stretch of the search, which is many r²SCAN relaxations and elastic bands, in our DFT code, 2 runs (433 atoms): 4,174 to 6,839 s each on 32 vCPUs (AMD EPYC)."]}